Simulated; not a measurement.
{"fragment": "SiH2N(CH3)2", "formula": "SiC2H8N", "face": "Mo(110)", "about": "Part of a network of reactions for the thermal atomic layer deposition of Mo on itself. The slab was cut from the crystal at rev-vdW-DF2's lattice (a = 3.149 Å), and is 6.7 Å thick, with its lowest 50% of atoms held. In rev-vdW-DF2's tests of this slab with Cl, CO and an adatom, a finer k-mesh than the energies' moved an energy of adsorption by up to 0.03 eV (1.5%), a wider cell (where the site was the same) by 0.02 eV (0.8%), and more held layers by 0.02 eV (0.9%), where the percentages are of those energies' mean size. ", "method": "Plane-wave PAW DFT. rev-vdW-DF2 made the structures and vibrations, from starts that learned potentials proposed, and r²SCAN+rVV10, optB88-vdW and RPBE are single points on those structures. optB88-vdW is close kin to rev-vdW-DF2, so their agreement shows little, and RPBE has no dispersion, so it binds large fragments too weakly. A star marks what is adsorbed. Each fragment is alone in its cell on a clean face, where a film that grows is crowded and rough. Energies are electronic, with no zero-point energy unless they say so. The slab is Mo64, with its lowest 32 atoms held, in a cell of 1.12 nm² by 25 Å, with a dipole correction. Its k-mesh is 2×2 shifted for structures and 3×3 for energies, which are extrapolated from a Gaussian smearing of 0.2 eV. Each energy had a search for lower electronic states. rev-vdW-DF2's also tested for a magnet, and the other methods have spin only where it found one. Free molecules and solids were relaxed in rev-vdW-DF2 too, in cells and meshes of their own, and each method has one cutoff for them and the slab. Atoms count as bonded within 1.22 times the sum of their covalent radii plus 0.1 Å, and hollows of different stacking aren't told apart. Wavenumbers are with the slab held still, so by the reduced mass the stretch of a bond to one of its atoms is too low, by up to about half where that atom is much the lighter.", "search": "The learned potential PET-MAD relaxed 112 starts, which were made by docking it at random sites. It then tried 64 changes to the lowest. Another learned potential relaxed 144 more starts. DFT relaxed 5 of the proposed structures.", "known_errors": ["Against 9 binding energies of H, O and small molecules on Ru, Rh and Ir, derived from measurements, the mean absolute error was 0.33 eV (29% of the mean size) in rev-vdW-DF2, 0.49 (43%) in r²SCAN+rVV10, 0.33 (29%) in optB88-vdW and 0.29 (25%) in RPBE. In rev-vdW-DF2, all of them were too strong. RPBE's error is mostly that of NH₃ and two alkanes, which it binds too weakly or not at all. In rev-vdW-DF2, 7 differences between them of over 0.2 eV (0.61 on average) were 25% off, and 100% had the right sign. So rev-vdW-DF2 missed our pass mark (0.2 eV and 25%, with differences under 50% off and 85% right in sign). Trends between faces are barely tested. No measured case had a halogen, a precursor or a large ligand, or was on Mo or a compound.", "A random 75 early fragments were searched again, about three times as hard and from another seed. In rev-vdW-DF2 that found a state over 0.1 eV lower (3% of a mean formation energy) in 6 of them, by at most 0.8 eV. The larger ones among them had had about 50 to 65 starts on PET-MAD, where later ones have 112."], "first_starts_that_became_something_else_on_PET-MAD": {"SiN(CH3)2* + 2 H*": 30, "SiHN(CH3)2* + H*": 20}, "formation_energy_eV": {"reaction": "2 CH4(g) + NH3(g) + SiH4(g) → SiH2N(CH3)2* + 3.5 H2(g)", "rev-vdW-DF2": -0.98, "r²SCAN+rVV10": -0.99, "optB88-vdW": -0.94, "RPBE": 0.67, "range": "1.66 eV, 185% of their mean size (0.05 eV without RPBE)", "signs": "differ, but only by RPBE's"}, "in_rev-vdW-DF2": {"bonded": "N to 1 Mo; Si to 3 Mo; H to 1 Mo", "bonds_to_the_slab_Å": {"N5–Mo(s)": [2.3], "Si10–Mo(s)": [2.51, 2.6, 2.8], "H12–Mo(s)": [1.91]}, "own_bonds_Å": {"C1–N5": 1.47, "N5–C6": 1.48, "N5–Si10": 1.85, "Si10–H11": 1.51, "Si10–H12": 1.64}, "bader_charge_e": -0.43, "bader_charges_e": {"C1": 0.3, "N5": -1.36, "C6": 0.29, "Si10": 1.53}, "work_function_eV": {"clean": 4.84, "with_it": 4.19}, "d_band_centre_of_the_bonded_atoms_when_clean_eV": -0.21, "largest_move_of_a_slab_atom_Å": 0.14, "wavenumbers_cm-1": "56 106 146 180 202 251 263 304 323 361 426 488 550 588 754 894 1008 1069 1096 1129 1194 1289 1371 1383 1387 1407 1424 1431 1441 2054 2819 2896 2902 2963 2967 2995", "poses_and_their_eV_above_it_on_the_structures_mesh": [["N to 1 Mo; Si to 3 Mo; H to 1 Mo", 0.0], ["N to 1 Mo; Si to 3 Mo; H to 1 Mo", 0.04], ["Si to 3 Mo; H to 1 Mo (×2)", 0.13]], "structure_Å": "C1 0.00 0.00 2.97; H2 -0.29 -0.24 4.01; H3 -0.06 -0.95 2.40; H4 1.05 0.34 2.95; N5 -0.89 1.02 2.40; C6 -0.82 2.24 3.24; H7 0.19 2.67 3.18; H8 -1.04 1.98 4.30; H9 -1.54 2.99 2.90; Si10 -2.63 0.48 2.08; H11 -3.24 0.52 3.46; H12 -2.42 -1.15 1.95; Mo(s) -0.86 1.44 0.14; Mo(s) -2.68 -1.15 0.05; Mo(s) -3.64 1.49 0.02"}, "run_times": ["a search for a fragment's poses with the learned potential PET-MAD (76 atoms): 393 s on 16 vCPUs (AMD EPYC).", "relaxations with a learned potential, and not DFT (76 atoms): 9 s on one shared H100.", "rev-vdW-DF2 relaxation of a slab, 6 runs (64 to 76 atoms): 29 to 166 s each on 16 vCPUs (AMD EPYC).", "rev-vdW-DF2 single point on a slab, with a search for lower electronic states, 3 runs (64 to 76 atoms): 20 to 437 s each on 16 vCPUs (AMD EPYC).", "r²SCAN+rVV10 single point on a slab, with a search for lower electronic states, 2 runs (64 to 76 atoms): 166 to 256 s each on 16 vCPUs (AMD EPYC).", "optB88-vdW single point on a slab, with a search for lower electronic states, 2 runs (64 to 76 atoms): 41 to 76 s each on 16 vCPUs (AMD EPYC).", "RPBE single point on a slab, with a search for lower electronic states, 2 runs (64 to 76 atoms): 45 to 71 s each on 16 vCPUs (AMD EPYC).", "rev-vdW-DF2 force constants of an adsorbate by finite differences in the DFT code, 2 runs (76 atoms): 668 to 809 s each on 16 vCPUs (AMD EPYC)."]}